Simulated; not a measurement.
{"formula": "TlCePa2O8", "space_group": "I-4m2", "property": "relaxed structure and formation energy", "method": {"name": "r²SCAN", "program": "dft", "known_error": "On compounds of Pa to Cm in our tests, with or without rVV10, it missed over 50 measured formation enthalpies by 0.07 to 0.08 eV per atom and 147 volumes by 2.2% on average. Its competing phases and elements may have used any of our builds. Put on one zero, their energies agreed within 0.13 meV per atom in nine of ten, but about one magnetic run in fifty ended in another state."}, "notes": ["A learned potential took the relaxation's first steps, and DFT finished it. No distortion of lower symmetry was looked for, except any that an order of spins or orbitals brings, so the crystal may be unstable against one.", "The values with spin–orbit coupling rest on a further run, with no atom moved. All the others leave it out. With Pa to Cm we haven't tested the coupling's effect on the formation energy against measurement, and it can differ much between functionals and between programs.", "The hull is built from a list of measured and predicted phases of these elements, in the same method. Most of those were relaxed by a learned potential and then loosely by DFT, which in a few left the potential's cell as it was.", "In our tests the cohesive energies of Th to Cm missed by up to 1 eV per atom.", "Without spin–orbit coupling, which lowers free atoms of Tl, Pb, Bi and Po, the cohesive energy is too high.", "The states at the Fermi level are averaged over about 0.1 eV.", "A label such as Pa1 counts that element's sites, in the structure's order.", "Our list of phases has no other structure of this formula, so none was compared.", "Few compounds of Pa have been made, so a missing competing phase is likelier than usual.", "r²SCAN leaves the 4f electron of trivalent Ce at the Fermi level, which can make an insulator a metal. A partly filled 4f shell has several states in r²SCAN, and a calculation can end in one that is up to 0.1 eV per atom above the lowest.", "Protactinium has no stable isotope, so this crystal is radioactive."], "structure": {"cell": {"a": 5.469, "c": 10.821}, "sites": [["Tl", "2a", 0, 0, 0], ["Ce", "2c", 0, 0.5, 0.25], ["Pa", "2b", 0, 0, 0.5], ["Pa", "2d", 0, 0.5, 0.75], ["O", "16j", 0.2318, 0.2422, 0.6285]], "relaxed_in": "r²SCAN", "before_relaxation": {"source": "a calculated one from the Alexandria database", "space_group": "I-4m2", "cell": {"a": 5.505, "c": 10.886}, "sites": [["Tl", "2a", 0, 0, 0], ["Ce", "2c", 0, 0.5, 0.25], ["Pa", "2b", 0, 0, 0.5], ["Pa", "2d", 0, 0.5, 0.75], ["O", "16j", 0.2308, 0.241, 0.629]]}}, "values": {"formation_energy_eV_per_atom": -3.263, "energy_above_hull_meV_per_atom": 46, "cohesive_energy_eV_per_atom": 6.72, "band_gap_eV": 0.0, "states_at_fermi_level_per_eV_per_atom": 0.3, "unenhanced_sommerfeld_coefficient_mJ_per_K2_per_mol_of_atoms": 0.7, "density_g_per_cm3": 9.59, "volume_Å3_per_atom": 13.49, "magnetic_order": "none", "formation_energy_with_spin_orbit_eV_per_atom": -3.267, "band_gap_with_spin_orbit_eV": 0.0, "states_at_fermi_level_with_spin_orbit_per_eV_per_atom": 0.48, "dimensions_of_bonding": 3, "is_polar": false, "nearest_neighbours_Å": {"Pa–O": 2.3, "Ce–O": 2.37, "Tl–O": 2.46}, "neighbours": {"Tl": "8 O at 2.46 Å [TlO₈ cube]", "Ce": "8 O at 2.37 Å [CeO₈ cube]", "Pa1": "8 O at 2.30 Å [PaO₈ cube]", "Pa2": "8 O at 2.31 Å [PaO₈ cube]", "O": "2 Pa at 2.30 and 2.31 Å, 1 Ce at 2.37 Å and 1 Tl at 2.46 Å"}, "shortest_distances_of_other_pairs_Å": {"Tl–Ce": 3.85, "Tl–Pa": 3.85, "Ce–Pa": 3.85, "Pa–Pa": 3.85}, "lowest_mixture_of_other_formulas": [{"formula": "CePa2O7", "space_group": "R-3m", "share_of_atoms": 0.625, "formation_energy_eV_per_atom": -3.81, "structure_is_from": "Alexandria"}, {"formula": "TlPaO3", "space_group": "Pm-3m", "share_of_atoms": 0.208, "formation_energy_eV_per_atom": -2.948, "structure_is_from": "the Materials Project"}, {"formula": "Tl2O3", "space_group": "Ia-3", "share_of_atoms": 0.104, "formation_energy_eV_per_atom": -0.783, "structure_is_from": "the Materials Project"}, {"formula": "CeO2", "space_group": "Fm-3m", "share_of_atoms": 0.062, "formation_energy_eV_per_atom": -3.718, "structure_is_from": "the Materials Project"}], "energy_above_that_mixture_meV_per_atom": 46}, "notes_on_the_results": {"notes": ["Through its 8 O, Tl shares edges with 4 Ce and 8 Pa. Through its 8 O, Ce shares edges with 4 Tl and 8 Pa. Through its 8 O, each Pa shares edges with 4 Tl, 4 Ce and 4 Pa.", "The formation energy is relative to hcp Tl, fcc Ce, tetragonal Pa and O₂ molecules.", "No moments survive from a start with parallel spins. The first, coarse run had moments, which died in the relaxation.", "Its Fermi level lies about 0.7 eV above a gap of about 1.5 eV, with 1 electron between them for every 12 atoms."]}, "run_times": {"relaxation_and_ground_state": ["The learned potential PET-MAD, first guess at the structure, which DFT may not use (12 atoms): 14 s on 4 vCPUs (AMD EPYC).", "r²SCAN single point, 3 runs (12 atoms): from 13 s (200 k-points, light settings) to 29 s (600 k-points) on 4 vCPUs (Intel Xeon), summing to 61 s.", "r²SCAN relaxation, 2 runs (12 atoms, 245 k-points, spin-polarised, 7 steps): 23 to 28 s each on 16 vCPUs (Intel Xeon).", "r²SCAN single point (12 atoms, 200 k-points, spin-polarised, light settings): 51 s on 4 vCPUs (Intel Xeon).", "r²SCAN single point with band energies (12 atoms, 245 k-points, bands at 153 k-points): 13 s on 16 vCPUs (Intel Xeon).", "r²SCAN single point with density of states (12 atoms, 147 k-points, 1,176-point k-mesh for the density of states): 13 s on 16 vCPUs (Intel Xeon).", "r²SCAN+SOC single point with density of states (12 atoms, 147 k-points, 1,176-point k-mesh for the density of states): 46 s on 16 vCPUs (Intel Xeon).", "Together these used 41 vCPU-minutes."]}}